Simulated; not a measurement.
{"formula": "Ge", "space_group": "Fd-3m", "property": "the electronic and static permittivities, Born charges and optical vibrations at Γ", "method": {"name": "the dielectric response, starting from the crystal as relaxed in HSE06", "program": "our DFT code", "run_in": "HSE06", "as_run": ["Our DFT code calculated the response to a field and the vibrations at Γ by perturbation theory in HSE06, for the relaxed crystal."], "by_quantity": ["birefringence: HSE06, of the electrons alone, at long wavelengths; in size", "refractive index: HSE06, of the electrons alone, at long wavelengths"], "in_general": "Perturbation theory gives the electronic permittivity and, except in most magnets, the Born charges. Where it can't take the ground state's functional, another stands in. Harmonic vibrations give the ions' part. Against measurements, r²SCAN's electronic permittivity was typically 5% off (HSE06's 2%), at worst 31% high or 66% low, and the top frequency 3%. Across 120 crystals, r²SCAN's static permittivity was typically 4% off below 20, and 21% above. Our DFT code gives the electrons' response and force constants. A repeat uses VASP. Our own scripts take slopes where runs give only forces or Berry phases, impose symmetry and sum rules, find the modes, and apply Gonze and Lee's formulas."}, "notes": ["Our DFT code calculated the response to a field and the vibrations at Γ by perturbation theory in HSE06, for the relaxed crystal.", "The Born charges are zero by symmetry."], "values": {"electronic_permittivity": 15.83, "static_permittivity": 15.8, "refractive_index": 3.979, "birefringence": 0, "lowest_optical_vibration_at_Γ_in_cm⁻¹": 303, "highest_vibration_at_Γ_without_the_longitudinal_shift_in_cm⁻¹": 303, "highest_vibration_at_Γ_with_the_longitudinal_shift_in_cm⁻¹": 303}, "structure": {"origin_choice": 2, "cell": {"a": 5.682}, "sites": [["Ge", "8a", 0.125, 0.125, 0.125]], "relaxed_in": "HSE06", "starting_structure": "a measured one from the Crystallography Open Database"}, "notes_on_the_results": {"notes": ["Electronic permittivity ε∞, with the ions held: 15.83. Well below the gap and above the vibrations, the mean gives a refractive index of 3.979.", "No vibration is polar, so the static permittivity is the same.", "Optical vibrations at Γ in cm⁻¹: 303 (×3)."]}, "run_times": {"this_calculation": ["Our DFT code, HSE06 DFPT Γ-point phonons with their ground state (2 atoms, 9×9×9 k-mesh): 33 s on 16 vCPUs (Intel Xeon).", "Our DFT code, HSE06 single point (2 atoms, 6×6×6 k-mesh): 14 s on 16 vCPUs (Intel Xeon).", "Our DFT code, HSE06 DFPT permittivity and Born charges with their ground state (2 atoms, 6×6×6 k-mesh, 8×8×8 non-uniform k-mesh for the field's response in a reduced basis, 3×3×3 k-mesh for the exact exchange in that response): 40 s on 16 vCPUs (Intel Xeon).", "Together these used 23 vCPU-minutes."]}}